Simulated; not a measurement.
{"film": "amorphous In–Ga oxide (In:Ga = 3:1)", "defect": "one H in an oxygen vacancy", "method": "Plane-wave PAW DFT in VASP 6.6.1, with the potentials In_d, Ga_d_GW, Zn, O and H, at 450 eV, in a periodic amorphous cell of about 72 metal atoms, made self-consistent at the one k-point (¼, ¼, ¼). Each run begins with a rough one in PBEsol, which in a charged cell gives a BRMIX warning, as it starts from neutral atoms. Every run is a single point at a structure that r²SCAN relaxed in our DFT code, in a cell that a learned potential had quenched. A defect's structure is a minimum from a search about one site. It needn't be the lowest there, nor its charge the stable one. The cell has one defect for about 100 O, and a uniform background cancels any charge. Its O are matched to the perfect film's by the least movement, which also names any vacant site, and a distance from the defect is from the nearest of that site and its H. r²SCAN and LAK are meta-GGAs, and HSE06 is a screened hybrid. A shift is a core electron's binding energy, as XPS sees it, less its element's mean in the perfect cell. An initial-state shift has no hole, and is that of the depth of r²SCAN's 1s level, for the metals too. A shift with the hole comes from the cost in total energy of taking an electron from one atom's O 1s, In 3d, Ga 2p or Zn 2p shell and out of the cell, while the valence electrons relax, without spin, and the atoms and the other core electrons are held. That cost less the 1s level's depth is set against its mean over eight O, or two atoms of that metal, drawn at random from the perfect cell, and the difference is added to the initial-state shift. A defect's cell is aligned with the perfect one on the levels of the half of the atoms that lie furthest from the defect. The atoms described are any hydroxyl's O, the nearest metal to any H on metal and, where electrons are trapped, the nearby metal or pair of metals whose spheres gain most s electrons in r²SCAN. Beside an H, those must also match the metals that hold the electrons in our DFT code. If that leaves no O or no metal, the most changed one is added, which is that within 4 Å whose 1s level the defect moves most, up or down. In, Ga and Zn count as bonded to O within 2.65, 2.35 and 2.5 Å, and to H within 2.45, 2.2 and 2.25, and H to O within 1.3.", "film's_making": "The film is modelled by 8 cubic, periodic and stoichiometric cells of 180 atoms, with no surface and no hydrogen of their own. A learned potential cooled each from a melt, at 10 K/ps from 1,900 to 700 K, at no pressure. r²SCAN relaxed the cells to zero pressure, though a cube keeps a shear stress of about 1 GPa, and aged them: it put a vacancy (neutral, and +2) or a proton at each O, or a hydride beside each metal atom, relaxed, undid that and relaxed again, and kept any form that was over 0.04 eV lower with no O–O or metal–metal bond. A wider search can still find lower ones. A sputtered or ALD film isn't made so, and its structure may differ.", "known_errors": "An initial-state shift can have the wrong sign beside a defect: in our first 450 or so defects, r²SCAN's hole added 0.4 to 1.0 eV at a hydroxyl, and took 0.3 to 1.0 eV from a metal with trapped electrons, 0.2 ± 0.1 from a hydride's metal and 0.1 ± 0.2 from an O beside a vacancy. Beside a charged defect that was alone, with no free carriers, the shifts would be roughly 0.2 eV higher for each positive charge and lower for each negative one, which can be 100% of them, and that isn't added. The few drawn atoms leave the zero of the shifts with a hole unsure by about 0.04 eV, or 8% of a shift of 0.5 eV. In five defects' cells, a cutoff of 600 eV or four k-points moved r²SCAN's shifts by at most 0.01 eV, or 2% of their mean size. Between gases, such shifts were within about 5% of those of PySCF with all electrons, though each metal had only two or three gases. No larger cell was tried, and no second code has repeated a film.", "lab_check": "Against hydroxyls' measured O 1s shifts in eight crystalline hydroxides and oxyhydroxides, r²SCAN's were 14% (0.16 eV) off on average, mostly too small, which passes our bar of 25%. LAK's and HSE06's were 12% off. In amorphous InGaZnO₄, ZnGa₂O₄ and ZnAl₂O₄, seven separations of O 1s from a metal's line, less the same in that metal's own oxide, were 92% (0.23 eV) off in r²SCAN, which misses that bar, though the sources themselves scatter by 0.1 to 0.3 eV. The shifts of metal–metal bonds in GaSe and InSe had the right sign and were 33% too small, but are too few for a test. No shift at a vacancy or a hydride was checked.", "series": "XPS shifts: single H atoms in oxygen vacancies in amorphous In–Ga oxide (In:Ga = 3:1)", "cell": {"name": "cell 7, site 149", "atoms_with_no_defect": "In54 Ga18 O108", "side_Å": 13.26, "film's_density_g/cm³": 6.51}, "charge": "−1", "hydrogen_is": "H on metal", "metals_about_the_vacant_site_in_the_perfect_film": "In2Ga2", "atoms_within_4_Å_of_the_defect_or_described_below,_by_their_numbers_in_this_cell,_xyz_in_Å": "the vacant site: 0.31 0.10 -0.15; H 179: 0.00 0.00 0.00; Ga 67: -0.67 -1.41 0.04; In 0: 0.24 1.70 1.52; O 85: 1.36 1.09 -2.13; In 43: -0.79 1.57 -1.95; O 127: -0.27 2.64 -0.24; O 88: -1.95 0.85 1.65; O 140: 2.51 -1.22 0.85; O 90: 0.19 -2.59 -1.02; O 115: -2.51 -1.44 -0.27; O 96: 0.54 0.15 2.91; O 118: -0.95 -2.27 1.67; O 100: -1.61 -0.14 -2.80; O 148: 2.28 2.27 1.53; Ga 62: 2.66 2.24 -1.45; Ga 71: 2.18 -0.81 2.61; In 38: -1.51 -0.74 3.05; O 159: 2.84 -1.55 -1.97; Ga 65: -3.30 1.47 0.51; O 102: -2.86 1.98 -1.23; Ga 63: -2.84 -1.36 -2.08; In 23: 2.15 -3.20 -0.46; In 3: 2.07 -0.13 -3.63; In 17: 4.14 -0.72 -0.44", "about_this_form": ["This form is a minimum in r²SCAN, but not in HSE06. Relaxing it in HSE06 in our DFT code led to another structure, with a move of 0.7 Å and a formation energy about 0.2 eV lower. All values here, HSE06's included, are at r²SCAN's structure.", "In r²SCAN this form's highest filled level lies over the conduction edge or within 0.3 eV of it, so in a larger cell the band may take its electrons.", "Its H is bonded as at charge +1, and metals nearby trap the two further electrons. Except in Ga-rich films with no In, such forms nearly always lie over their site's form at +1 in HSE06, even with the Fermi level at the conduction edge.", "The film doesn't go back once this defect is undone, so its changes include a lasting rearrangement."], "atoms": [{"line": "O 1s of atom 85", "is": "the most changed O within 4 Å", "neighbours_(and_how_many_O_each_metal_has)": "Ga at 1.86 Å (3 O), In at 2.06 Å (5 O), In at 2.21 Å (5 O)", "from_the_defect_Å": 2.45, "in_the_perfect_film": "Ga at 1.86 Å (5 O), In at 2.02 Å (4 O), In at 2.20 Å (6 O)", "moved_from_there_Å": 0.34, "initial-state_shift_in_r²SCAN_eV": 0.04, "of_which_the_change_from_the_perfect_film_eV": 0.35, "shift_with_the_hole_eV": {"r²SCAN": -0.18, "LAK": -0.23, "HSE06": -0.22}}, {"line": "Ga 2p of atom 67", "is": "the nearest metal to an H on metal", "neighbours": "O at 1.81, 1.87 and 1.87 Å; H at 1.56 Å; nearest metal Ga at 3.04 Å", "from_the_defect_Å": 1.56, "in_the_perfect_film": "O at 1.81, 1.84, 1.85 and 1.86 Å; nearest metal Ga at 3.05 Å", "moved_from_there_Å": 0.06, "initial-state_shift_in_r²SCAN_eV": -0.03, "of_which_the_change_from_the_perfect_film_eV": 0.08, "shift_with_the_hole_eV": {"r²SCAN": -0.15, "LAK": -0.17, "HSE06": -0.18}}, {"line": "Ga 2p of atom 62", "is": "a metal with a share of the trapped electrons", "neighbours": "O at 1.86, 1.91 and 2.00 Å; nearest metal In at 2.85 Å", "from_the_defect_Å": 3.43, "in_the_perfect_film": "O at 1.86, 1.98, 1.98, 1.98 and 2.03 Å; nearest metal In at 2.83 Å", "moved_from_there_Å": 2.31, "s_electrons_gained_in_r²SCAN": 0.18, "initial-state_shift_in_r²SCAN_eV": 0.28, "of_which_the_change_from_the_perfect_film_eV": 0.02, "shift_with_the_hole_eV": {"r²SCAN": -0.77, "LAK": -0.87, "HSE06": -0.91}}], "other_atoms_within_4_Å": {"columns": "the atom (and its neighbours), its distance from the defect in Å, its initial-state shift in r²SCAN, and the change in that from the perfect film, in eV", "rows": ["In 0 (5 O and 1 H, was 6 O) 2.30 0.04 0.27", "In 43 (5 O, was 6 O) 2.57 0.22 0.30", "O 127 (In3) 2.61 0.02 0.31", "O 88 (In3Ga) 2.69 0.00 0.03", "O 140 (In2Ga, was InGa2) 2.75 -0.15 -0.30", "O 90 (In2Ga) 2.80 -0.22 -0.12", "O 115 (InGa2) 2.91 0.02 -0.08", "O 96 (In3Ga) 2.97 0.44 0.08", "O 118 (In3Ga) 2.98 0.13 -0.09", "O 100 (In2Ga) 3.23 0.09 0.23", "O 148 (In3) 3.38 -0.09 -0.15", "Ga 71 (4 O) 3.46 0.10 -0.17", "In 38 (6 O) 3.48 -0.39 0.00", "O 159 (In3Ga, was In2Ga2) 3.52 -0.10 -0.35", "Ga 65 (4 O) 3.65 0.23 0.30", "O 102 (In2Ga) 3.69 0.20 0.27", "Ga 63 (4 O) 3.77 -0.21 0.09", "In 23 (7 O, was 6 O) 3.79 0.07 0.01", "In 3 (5 O, was 4 O) 3.90 0.23 -0.02", "In 17 (5 O, was 6 O) 3.92 0.28 0.13"]}, "initial-state_shifts_in_r²SCAN_of_the_cell's_107_O": {"mean_change_from_the_perfect_film_of_the_12_within_4_Å_eV": 0.02, "greatest_eV": {"here": 0.89, "at_the_same_sites_in_the_perfect_film": 0.94}, "number_over_+0.8_eV": {"here": 1, "at_the_same_sites_in_the_perfect_film": 2}}, "rough_addition_to_the_shifts_beside_the_defect_if_it_were_alone,_with_no_background_or_free_carriers,_as_a_point_charge_in_the_film's_calculated_static_permittivity_eV": -0.17, "mean_seconds_for_one_hole_on_16_vCPUs,_with_the_last_two_starting_from_r²SCAN's_orbitals": {"the start in PBEsol": 280, "r²SCAN": 439, "LAK": 637, "HSE06": 2716}, "run_times": ["r²SCAN ground state, with core levels and field gradients, in VASP, 2 runs (180 atoms): 631 to 654 s each on 16 vCPUs (Intel Xeon).", "single points with a core hole in r²SCAN, then LAK, then HSE06, in VASP, 3 runs (180 atoms): 3,035 to 4,848 s each on 16 vCPUs (AMD EPYC, Intel Xeon).", "LAK ground state, with core levels and field gradients, in VASP (180 atoms): 795 s on 16 vCPUs (Intel Xeon).", "HSE06 ground state, with core levels and field gradients, in VASP (180 atoms): 3,658 s on 16 vCPUs (AMD EPYC)."]}